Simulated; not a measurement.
{"material": "AlN with Y on 8.33% of the cation sites, with the dopants filling adjacent basal planes in turn, stress-free", "series": ["AlN with 4 Y on cation sites, in a cell of 48 formula units, stress-free: the dopants' arrangement changes", "AlN with 4 X on cation sites, in a cell of 48 formula units, with the dopants filling adjacent basal planes in turn, stress-free: the element X changes", "AlN with n Y on cation sites, in a cell of 48 formula units, with the dopants filling adjacent basal planes in turn, stress-free: the number n changes"], "method": "Plane-wave PAW DFT in our DFT code, with static nuclei, in a neutral periodic cell of 48 formula units, Al44Y4N48. Structures were searched with the learned potential PET-MAD, which also proposed the steps, and relaxed on r²SCAN+rVV10's forces at the k-point (¼, ¼, ¼). Values in r²SCAN, PBEsol and LDA are each relaxed again in that functional, on its own lattice, and HSE06's are single points on the r²SCAN+rVV10 structures. Energies, gaps and charges are taken on four k-points that include Γ, after a search for lower electronic states, which also tries spin in the main method, and in the others if the gap is narrow. A gap is between the last filled and the first empty level there, a defect's included. The smooth cutoff is centred at 570 eV, or 510 eV in HSE06. The cell's size and c/a are free, and it keeps its hexagonal shape. Coordinations are Hoppe's effective ones, with their weighted bond lengths. The dopants' and vacancies' sites aren't searched again in the reversed state, so it can differ in energy. Uniform reversal is a climbing elastic band on which the columns of atoms along c are held in step. The atoms are otherwise free. A barrier is its top over the starting state. That top wasn't tested for a second unstable direction, so a lower way may lie beside it. The polarisation is half the charge that a reversal moves along c, by Berry phases. Those phases, and the images' and the reversed state's energies, are at (¼, ¼, ¼). The steepest slope is the field along c at which the band's own path would run downhill throughout. Nothing is relaxed in a field, so it only estimates the intrinsic coercive field. Real films switch by nuclei and moving walls, at lower fields. The free path holds no atoms, and its barrier depends on the cell's size. It was searched with PET-MAD, on which its way between the saddles rests. The other methods have only the saddle that is highest in the main one.", "known_errors": ["The checks against measurements give mean differences, for r²SCAN+rVV10 unless another method is named. Our marks were set beforehand. A value's is in brackets, and changes between compositions or stresses have to be within 50% of their size, with 80% going the right way.", "The polarisation, against the remanent one of AlScN, AlBN, AlYN, AlGdN, GaScN and ZnMgO films: 7% off on 15 values (mark 10%); the changes are 37% off; 6 of 6 go the right way. This met our marks.", "The steepest slope of a uniform reversal's energy against its polarisation, in stress-free cells, against alloy films' coercive fields: 4.0 times as large on 9 values (mark 50%). This missed our marks. In clamped AlScN it's 6 times. Films switch by nuclei and moving walls.", "That slope's relative changes, against those of coercive fields: the changes are 39% off; 12 of 14 go the right way. This met our marks.", "Barriers have no measured values. Other dopants weren't checked, nor the effects of vacancies.", "VASP's r²SCAN+rVV10 differs by 1% on 6 barriers (of 228 meV per formula unit on average).", "In undoped crystals, on 24 barriers (of 409 meV per formula unit on average), the differences from the RPA are 3% for r²SCAN+rVV10, 4% for r²SCAN, 8% for PBEsol, 4% for LDA and 2% for HSE06.", "The free path is searched twice, the second time harder, and the lower sound one is kept. ", "Our DFT code warns that the Berry phases' mesh is coarse, but 2×2×4 k-points changed 7 polarisations by 0.2% at most.", "Another quasi-random arrangement of the dopants changed 12 uniform barriers by 4% on average, and 19 meV per formula unit at most."], "starting_state": {"r²SCAN+rVV10": {"a_A": 3.159, "c_A": 5.052, "c_over_a": 1.599, "mean_u": 0.3821, "least_and_most_buckling_of_a_column_A": [0.43, 0.66], "volume_per_cation_site_A3": 21.83, "by_element": {"Al": {"coordination": 4.0, "bond_A": 1.902, "bader_charge_e": 2.5}, "Y": {"coordination": 3.9, "bond_A": 2.154, "bader_charge_e": 1.92}, "N": {"coordination": 3.8, "bond_A": 1.909, "bader_charge_e": -2.45}}}, "gap_eV": {"r²SCAN+rVV10": 3.79, "HSE06": 4.56}}, "uniform_reversal": {"by the layered hexagonal structure": {"motion": "Each buckled layer flattens, and buckles the other way.", "barrier_meV_per_formula_unit": {"r²SCAN+rVV10": 225.3, "r²SCAN": 234.1, "PBEsol": 186.7, "LDA": 186.9, "HSE06": 219.5}, "polarisation_uC_per_cm2": {"r²SCAN+rVV10": 129.1, "r²SCAN": 128.9, "PBEsol": 127.9, "LDA": 129.9}, "steepest_slope_as_a_field_there_and_back_MV_per_cm": {"r²SCAN+rVV10": [29.4, 29.5], "r²SCAN": [30.1, 30.1], "PBEsol": [25.3, 25.2], "LDA": [25.7, 25.7]}, "reversed_state's_energy_meV_per_formula_unit": {"r²SCAN+rVV10": 0.0, "r²SCAN": 0.0, "PBEsol": 0.0, "LDA": 0.0}, "r²SCAN+rVV10": {"anions'_mean_travel_against_the_cations_A": 1.192, "effective_charge_of_an_anion_over_that_travel_e": -2.95, "images": {"charge_switched_uC_per_cm2": [0.0, 8.0, 21.1, 40.8, 69.0, 105.8, 129.7, 152.2, 188.9, 217.0, 237.1, 250.3, 258.3], "energy_meV_per_formula_unit": [0.0, 16.8, 67.9, 139.8, 203.3, 225.2, 223.9, 225.2, 203.9, 141.2, 68.4, 16.9, 0.0], "largest_force_left_eV_per_A": 0.06}}, "top": {"r²SCAN+rVV10": {"a_A": 3.346, "c_A": 4.277, "c_over_a": 1.278, "mean_u": 0.5196, "least_and_most_buckling_of_a_column_A": [-0.09, -0.06], "volume_per_cation_site_A3": 20.73, "by_element": {"Al": {"coordination": 4.4, "bond_A": 1.951, "bader_charge_e": 2.52}, "Y": {"coordination": 4.7, "bond_A": 2.165, "bader_charge_e": 1.94}, "N": {"coordination": 4.3, "bond_A": 1.96, "bader_charge_e": -2.47}}}, "gap_eV": {"r²SCAN+rVV10": 3.1, "HSE06": 3.82}}}}, "lowest_free_path_found": {"search": "PET-MAD relaxed 10 paths, towards 1 reversed state. The one that was kept, by its r²SCAN+rVV10 top, began as the route by the layered hexagonal structure, taken by single columns. It has 21 high summits in PET-MAD, of which r²SCAN+rVV10 refined 1.", "barrier_meV_per_formula_unit": {"r²SCAN+rVV10": 82.8, "r²SCAN": 79.6, "PBEsol": 80.0, "LDA": 83.2, "HSE06": 79.2}, "r²SCAN+rVV10": {"barrier_eV_per_cell": 3.97, "barrier_over_the_lowest_uniform_one": 0.37, "columns_at_the_top": {"under a fifth of the way": 14, "on their way": 1, "over four fifths of the way": 9}}, "top": {"r²SCAN+rVV10": {"a_A": 3.17, "c_A": 5.103, "c_over_a": 1.61, "mean_u": 0.4809, "least_and_most_buckling_of_a_column_A": [-0.67, 0.69], "volume_per_cation_site_A3": 22.21, "by_element": {"Al": {"coordination": 3.9, "bond_A": 1.898, "bader_charge_e": 2.5}, "Y": {"coordination": 3.8, "bond_A": 2.154, "bader_charge_e": 1.94}, "N": {"coordination": 3.8, "bond_A": 1.905, "bader_charge_e": -2.45}}}, "gap_eV": {"r²SCAN+rVV10": 3.28, "HSE06": 4.08}}}, "changes": {"from": "AlN with Y on 8.33% of the cation sites, stress-free", "the barrier to uniform reversal by the layered hexagonal structure, in meV per formula unit": {"r²SCAN+rVV10": 7.9, "r²SCAN": 7.7, "PBEsol": 8.1, "LDA": 8.7, "HSE06": 6.8, "methods_agree_on_the_sign": "yes"}, "the barrier on the lowest free path found, in meV per formula unit": {"r²SCAN+rVV10": 8.2, "r²SCAN": 8.6, "PBEsol": 6.6, "LDA": 6.7, "HSE06": 7.8, "methods_agree_on_the_sign": "yes"}, "the polarisation that reverses by the layered hexagonal structure, in μC/cm²": {"r²SCAN+rVV10": 2.2, "r²SCAN": 2.2, "PBEsol": 2.2, "LDA": 2.2, "methods_agree_on_the_sign": "yes"}}, "r²SCAN+rVV10_structure_at_the_top_by_the_layered_hexagonal_structure": {"cell_A": [[10.037, 0.0, 0.0], [0.0, 11.589, 0.0], [0.0, 0.0, 8.554]], "fractional_positions": {"Al": "0.9959 0.0069 0.9655; 0.1565 0.2580 0.9648; 0.9990 0.1698 0.2197; 0.1644 0.4181 0.2184; 0.9982 0.0047 0.4658; 0.1616 0.2542 0.4668; 0.9994 0.1687 0.7118; 0.1655 0.4184 0.7131; 0.9948 0.4952 0.9643; 0.9938 0.6607 0.2262; 0.1616 0.9207 0.2304; 0.9988 0.4968 0.4669; 0.1650 0.7479 0.4644; 0.9953 0.6619 0.7047; 0.1622 0.9191 0.7002; 0.3281 0.1743 0.2306; 0.5018 0.4248 0.2266; 0.3334 0.0016 0.4640; 0.5020 0.2537 0.4640; 0.3294 0.1732 0.7004; 0.5017 0.4242 0.7041; 0.3332 0.4993 0.9657; 0.5039 0.7348 0.9643; 0.3359 0.6628 0.2240; 0.4994 0.9076 0.2308; 0.3302 0.4990 0.4656; 0.5013 0.7431 0.4673; 0.3347 0.6635 0.7069; 0.4993 0.9096 0.7004; 0.8396 0.2545 0.9642; 0.6734 0.1676 0.2299; 0.8336 0.4161 0.2190; 0.6684 0.9969 0.4641; 0.8361 0.2524 0.4672; 0.6714 0.1668 0.7013; 0.8323 0.4165 0.7124; 0.6721 0.5047 0.9660; 0.8338 0.7442 0.9648; 0.6688 0.6658 0.2195; 0.8403 0.9122 0.2278; 0.6707 0.5015 0.4654; 0.8327 0.7471 0.4664; 0.6688 0.6654 0.7118; 0.8398 0.9125 0.7031", "Y": "0.1606 0.7476 0.9681; 0.3338 0.0052 0.9667; 0.5048 0.2600 0.9668; 0.6731 0.9903 0.9672", "N": "0.9972 0.0056 0.2325; 0.1606 0.2546 0.2317; 0.9995 0.1689 0.4776; 0.1652 0.4184 0.4774; 0.9986 0.0028 0.7189; 0.1638 0.2530 0.7201; 0.9983 0.1712 0.9738; 0.1632 0.4215 0.9739; 0.9986 0.4965 0.2302; 0.1646 0.7484 0.2403; 0.9972 0.6624 0.4727; 0.1628 0.9184 0.4700; 0.9984 0.4980 0.7212; 0.1644 0.7496 0.7063; 0.9788 0.6507 0.9795; 0.1485 0.9292 0.9824; 0.3343 0.0023 0.2417; 0.5026 0.2542 0.2411; 0.3298 0.1721 0.4699; 0.5017 0.4229 0.4720; 0.3336 0.0021 0.7036; 0.5020 0.2530 0.7045; 0.3130 0.1866 0.9830; 0.5039 0.4418 0.9800; 0.3302 0.4978 0.2304; 0.5018 0.7419 0.2350; 0.3327 0.6638 0.4740; 0.4994 0.9109 0.4704; 0.3325 0.4985 0.7209; 0.5006 0.7448 0.7167; 0.3471 0.6558 0.9778; 0.4973 0.8884 0.9826; 0.6690 0.9960 0.2409; 0.8367 0.2528 0.2325; 0.6704 0.1666 0.4702; 0.8328 0.4169 0.4768; 0.6679 0.9968 0.7051; 0.8339 0.2512 0.7192; 0.6898 0.1722 0.9827; 0.8322 0.4156 0.9745; 0.6713 0.5015 0.2288; 0.8326 0.7477 0.2325; 0.6690 0.6650 0.4772; 0.8378 0.9135 0.4729; 0.6690 0.5007 0.7227; 0.8341 0.7484 0.7189; 0.6714 0.6662 0.9742; 0.8579 0.9016 0.9790"}}, "run_times": ["one route's r²SCAN+rVV10 relaxations and elastic bands in our DFT code, with starts and steps from PET-MAD (96 atoms): 731 s on 8 vCPUs (AMD EPYC 9755).", "a search for paths with PET-MAD, and its r²SCAN+rVV10 saddles in our DFT code, 2 runs (96 atoms): 2,710 to 5,454 s each on 16 vCPUs (AMD EPYC 9755, Intel Xeon 6975P-C).", "r²SCAN+rVV10 single points in our DFT code, with a search for lower electronic states and Bader charges (96 atoms): 667 s on 8 vCPUs (AMD EPYC 9755).", "the phases, bands and saddle relaxed again in r²SCAN, in our DFT code, with steps from PET-MAD (96 atoms): 312 s on 8 vCPUs (AMD EPYC 9755).", "r²SCAN single points in our DFT code, with a search for lower electronic states (96 atoms): 211 s on 8 vCPUs (AMD EPYC 9755).", "the phases, bands and saddle relaxed again in PBEsol, in our DFT code, with steps from PET-MAD (96 atoms): 249 s on 8 vCPUs (AMD EPYC 9755).", "PBEsol single points in our DFT code, with a search for lower electronic states (96 atoms): 71 s on 8 vCPUs (AMD EPYC 9755).", "the phases, bands and saddle relaxed again in LDA, in our DFT code, with steps from PET-MAD (96 atoms): 265 s on 8 vCPUs (AMD EPYC 9755).", "LDA single points in our DFT code, with a search for lower electronic states (96 atoms): 51 s on 8 vCPUs (AMD EPYC 9755).", "HSE06 single points in our DFT code, with a search for lower electronic states (96 atoms): 31 s on one H100.", "r²SCAN+rVV10 single points in our DFT code, with a search for lower electronic states and Berry phases (96 atoms): 480 s on 8 vCPUs (AMD EPYC 9755).", "r²SCAN single points in our DFT code, with a search for lower electronic states and Berry phases (96 atoms): 345 s on 8 vCPUs (AMD EPYC 9755).", "PBEsol single points in our DFT code, with a search for lower electronic states and Berry phases (96 atoms): 84 s on 8 vCPUs (AMD EPYC 9755).", "LDA single points in our DFT code, with a search for lower electronic states and Berry phases (96 atoms): 74 s on 8 vCPUs (AMD EPYC 9755)."]}